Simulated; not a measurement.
{"formula": "TiNiP2", "space_group": "Pnma", "property": "optical response and colour of a metal", "method": {"name": "r²SCAN", "program": "dft", "known_error": "In our tests on 21 metals, its reflectance near 633 nm missed the measured one by 4 percentage points in the median, but by 19 to 28 in copper, TiN and AuAl₂, and in an earlier test by 38 in VN."}, "notes": ["The spectrum is that of independent particles, without local fields or spin–orbit coupling. The free electrons' damping isn't calculated, but taken as 0.1 eV. The transitions between bands are smeared by 0.1 eV, and their lifetimes, which would smooth peaks and dips, are left out.", "A reflectance is a flat surface's at normal incidence, and the colour is that of its mirror reflection in daylight. They and ε are means over polarisations. The film is free-standing and has that mean ε, and the sunlight is AM1.5G. The sphere is far smaller than the wavelength, and a value for a range is a mean over photon energy.", "The lowest plasmon is taken as the first energy at which ε₁ rises through zero with an ε₂ under 2, or under 5 if that zero is sharp. The strongest peak of energy loss can lie far higher. Over 8 eV ε₁ often grazes zero, so the plasmon can be many eV wide, and another zero could have counted. Its energy hasn't been tested against measurement."], "values": {"unscreened_plasma_energy_of_free_electrons_eV": 3.26, "least_unscreened_plasma_energy_over_polarisations_eV": 2.79, "polarisation_of_plasmon_and_onset": "along b", "lowest_plasmon_eV": 21.52, "interband_onset_eV": null, "reflectance_percent": {"450 nm": 43, "550 nm": 48, "633 nm": 50, "650 nm": 51}, "permittivity_at_633_nm": {"ε1": 3.6, "ε2": 18}, "interband_ε2": {"0.5 eV": 65, "0.75 eV": 39, "1 eV": 30, "1.25 eV": 25, "1.5 eV": 24, "2 eV": 18, "3 eV": 15, "5 eV": 13}, "colour_CIELAB": {"L*": 75, "a*": -1, "b*": 4, "C*": 4}, "sunlight_absorbed_by_an_opaque_piece_percent": 46, "daylight_through_a_10_nm_film_percent": 26, "width_of_hyperbolic_range_eV": 0.0, "absorption_of_a_small_sphere_in_water_um2_per_um3": {"400 to 700 nm": 13, "700 to 1350 nm": 5.1}, "mean_interband_ε2_from_800_to_2500_nm": 33}, "structure": {"cell": {"a": 5.227, "b": 3.309, "c": 12.229}, "sites": [["Ti", "4c", 0.018, 0.25, 0.1695], ["Ni", "4c", 0.0156, 0.25, 0.4143], ["P", "4c", 0.1377, 0.25, 0.694], ["P", "4c", 0.1856, 0.25, 0.964]], "relaxed_in": "r²SCAN", "starting_structure": "a calculated one from the Alexandria database"}, "ground_state": {"method": "r²SCAN", "program": "dft", "energy_above_hull_meV_per_atom": 60, "magnetic_order": "none"}, "notes_on_the_results": {"notes": ["The free electrons' plasma energy is 3.26 eV (2.9 along a, 4.0 along b and 2.8 along c). The plasmon is given for light polarised along b, where the crystal conducts best. That polarisation's ε₁ first rises through zero at 1.31 eV, but with an ε₂ of 23 that is too damped to count as a plasmon. The lowest zero that is sharp, or has little loss, is the plasmon at 21.52 eV.", "For light polarised along b, the ε₂ of the transitions between bands is already over 1 at 0.3 eV, the lowest energy that is looked at, so no onset is given. A clear window, in which it stays under 1 just above the plasmon, is looked for only where the plasmon lies under 5 eV.", "At 633 nm, by axis, ε is 4.7 + 20i along a, −0.98 + 16i along b and 7.2 + 18i along c. Depending on the polarisation, it reflects 50% along a, 51% along b and 48% along c, a contrast of 3 points.", "The absorption of a small sphere of it in water has no strong, clear peak between 0.5 and 5 eV, but rises to 40 μm² per μm³ by 5 eV. The sphere's plasmon needs ε₁ near −3.5 and a small ε₂.", "From 0.57 eV to 1.31 eV, ε₁ is negative for one polarisation and positive for another, and that is the widest of several such stretches. But to count as hyperbolic it has to be larger in size than ε₂ in both, and no such range is 0.05 eV wide. Within that stretch it comes nearest at 1.00 eV, where ε is 5.7 + 34i along a, −17 + 31i along b and 10 + 28i along c."]}, "run_times": {"this_property": ["r²SCAN single point with independent-particle optics (16 atoms, 294 k-points, 107 empty bands, k·p interpolation between the k-points): 42 min on 4 vCPUs (AMD EPYC 9R45)."]}}